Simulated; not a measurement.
{"formula": "YSc6Mg", "space_group": "P-6m2", "property": "Bader charges", "method": {"name": "r²SCAN, with Bader's analysis of the density", "program": "our DFT code", "known_error": "In our tests on over 100 crystals, our DFT code's and VASP's mean charges of an element differed by 0.01 e in the median, and by about 0.3 e at most, in perchlorates, where our DFT code's match a calculation with all the electrons."}, "notes": ["A Bader charge is not an oxidation state: in a salt it's usually smaller, and in an alloy it also counts how the atoms share the space.", "Our own script averages the atoms' charges, and gives any maximum of the density on a bond between two like atoms of a non-metal or metalloid to those atoms.", "Electrons between the atoms, as in an electride, count as an atom's unless the density has a maximum there.", "The remaining notes are on the crystal's structure and ground state.", "r²SCAN can give a metal moments that are too large, or that the real one lacks, and can choose the wrong order."], "caution": "Some of these results are doubtful; see the notes after them.", "structure": {"cell": {"a": 6.66, "c": 5.38}, "sites": [["Y", "1a", 0, 0, 0], ["Sc", "3j", 0.5, 0.5, 0], ["Sc", "3k", 0.8319, 0.1681, 0.5], ["Mg", "1d", "1/3", "2/3", 0.5]], "relaxed_in": "r²SCAN", "starting_structure": "a calculated one from the Alexandria database"}, "values": {"mean_charges_e": {"Y": null, "Sc": null, "Mg": 0.36}, "mean_basin_volumes_Å3": {"Y": 30.2, "Sc": 24.8, "Mg": 18.5}, "electrons_outside_the_atoms_per_formula_unit": null}, "ground_state": {"method": "r²SCAN", "program": "our DFT code", "energy_above_hull_meV_per_atom": 88, "magnetic_order": "ferromagnetic"}, "notes_on_the_results": {"notes": ["The density has maxima away from the nuclei, whose 1.06 electrons per formula unit belong to no atom.", "Some are so faint that a small change of the density could remove them. Y has −0.10 e with them and about −0.33 without and Sc has +0.13 e with them and about +0.00 without, so these charges are not settled.", "The basins leave out 4% of the cell, where the density is under 0.001 electrons per bohr³ or belongs to no atom."]}, "run_times": {"this_property": ["Our DFT code, r²SCAN single point with Bader charges (8 atoms, 640 k-points, spin-polarised): 2.3 min on 4 vCPUs (AMD EPYC)."]}}